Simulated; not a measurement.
{"formula": "BaCl2·H2O", "space_group": "Pnma", "property": "Seebeck coefficient against doping and temperature", "of": {"carriers": "electrons"}, "method": {"name": "Boltzmann equation at a constant relaxation time, on r²SCAN's bands with spin–orbit coupling", "program": "The DFT code and BoltzTraP2 26.3.1", "known_error": "In our only tests with gaps over 1 eV in r²SCAN, on three oxides and TiCoSb, whose gaps reach 2.2 eV, it fell short of all 14 measured coefficients, typically by a third. Our checks add no k-points between the lines that a note describes, so a value can occasionally be off by several times what they show, above all where many bands cross near an edge, as in a supercell."}, "notes": ["Each mass is that of one parabolic band with as many electrons and the same conductivity or Seebeck coefficient.", "The values without an axis are for grains of all orientations side by side.", "While one sign of carrier conducts, the coefficient depends on how the relaxation time changes with energy, and not on its length. The second set of values has scattering in proportion to the density of states, which in doped crystals missed measurements by more, nearly always falling short, and sometimes had the wrong sign.", "Doping only moves the Fermi level in the static crystal's bands, which is crude at 10²¹ per cm³. Phonon drag and polarons are left out, and whether the crystal can be so doped or so heated isn't calculated.", "The remaining notes are on the crystal's structure and ground state.", "The gap in r²SCAN is typically 20 to 30% too narrow, by our tests."], "structure": {"cell": {"a": 11, "b": 4.515, "c": 9.124}, "sites": [["Ba", "4c", 0.1916, 0.25, 0.1013], ["O", "4c", 0.1535, 0.25, 0.5912], ["H", "4c", 0.0824, 0.25, 0.6551], ["H", "4c", 0.1185, 0.25, 0.494], ["Cl", "4c", 0.3783, 0.25, 0.8297], ["Cl", "4c", 0.3967, 0.25, 0.377]], "relaxed_in": "r²SCAN", "starting_structure": "a calculated one from the Materials Project"}, "values": {"net_doping_per_cm3": [1e+18, 1e+19, 1e+20, 1e+21], "seebeck_coefficient_microvolt_per_K": {"300 K": [-396, -210, -92, -27], "600 K": [-520, -326, -163, -60], "900 K": [-598, -402, -220, -91]}, "seebeck_coefficient_with_scattering_by_density_of_states_microvolt_per_K": {"300 K": [-336, -148, -21, 29], "600 K": [-427, -233, -71, 15], "900 K": [-494, -298, -119, -5]}, "seebeck_coefficient_by_axis_microvolt_per_K": {"a": {"300 K": [-395, -208, -89, -2], "600 K": [-514, -320, -154, -22], "900 K": [-580, -384, -199, -45]}, "b": {"300 K": [-398, -212, -95, -50], "600 K": [-530, -337, -177, -93], "900 K": [-623, -427, -249, -126]}, "c": {"300 K": [-395, -208, -90, -4], "600 K": [-514, -320, -154, -26], "900 K": [-581, -384, -200, -53]}}, "conductivity_over_relaxation_time_1e18_per_ohm_m_s": {"300 K": [0.061, 0.6, 5.2, 29], "600 K": [0.053, 0.52, 4.6, 27], "900 K": [0.043, 0.43, 3.9, 25]}, "conductivity_over_relaxation_time_by_axis_1e18_per_ohm_m_s": {"a": {"300 K": [0.058, 0.57, 4.8, 21], "600 K": [0.049, 0.48, 4.2, 19], "900 K": [0.038, 0.38, 3.4, 16]}, "b": {"300 K": [0.066, 0.65, 5.8, 44], "600 K": [0.059, 0.58, 5.4, 43], "900 K": [0.052, 0.52, 5.0, 41]}, "c": {"300 K": [0.059, 0.58, 4.9, 21], "600 K": [0.05, 0.49, 4.3, 19], "900 K": [0.039, 0.38, 3.4, 17]}}, "fermi_level_above_the_conduction_band_bottom_eV": {"300 K": [-0.05, 0.02, 0.14, 0.38], "600 K": [-0.17, -0.05, 0.1, 0.36], "900 K": [-0.33, -0.15, 0.05, 0.33]}, "conductivity_mass_in_electron_masses": {"300 K": [0.46, 0.47, 0.54, 0.98], "600 K": [0.54, 0.54, 0.61, 1.1], "900 K": [0.66, 0.66, 0.72, 1.1]}, "seebeck_mass_in_electron_masses": {"300 K": [0.47, 0.48, 0.7, 0.9], "600 K": [0.61, 0.63, 0.74, 1.0], "900 K": [0.75, 0.76, 0.82, 1.1]}, "highest_power_factor_over_relaxation_time_1e10_W_per_m_K2_s": {"300 K": 4.4, "600 K": 13, "900 K": 23}, "doping_at_that_power_factor_per_cm3": {"300 K": 1e+20, "600 K": 2e+20, "900 K": 4e+20}, "seebeck_coefficient_at_that_power_factor_microvolt_per_K": {"300 K": -82, "600 K": -123, "900 K": -138}, "with_a_coefficient_of_at_least_100_microvolt_per_K": {"highest_power_factor_over_relaxation_time_1e10_W_per_m_K2_s": {"300 K": 4.2}, "doping_at_that_power_factor_per_cm3": {"300 K": 8e+19}, "seebeck_coefficient_at_that_power_factor_microvolt_per_K": {"300 K": -101}}, "gap_of_these_bands_eV": 5.89}, "ground_state": {"method": "r²SCAN", "program": "dft", "energy_above_hull_meV_per_atom": 1, "magnetic_order": "none"}, "notes_on_the_results": {"notes": ["The bands have a gap of 5.89 eV, against a gap of 5.92 eV without spin–orbit coupling.", "Within 0.3 eV of their bottom, the conduction bands have minima at Γ (one valley) and at Γ (one valley, 0.11 eV higher).", "The sums count the calculated bands' states within 1.2 eV of the band edges, with BoltzTraP2's limit on the Fermi function's argument (fd._FD_XMAX) set to 60. For the second set, our script finds the mean squared velocity at each energy in bins of 0.005 meV, on up to eight randomly shifted k-meshes.", "BoltzTraP2 interpolated the bands from 205 k-points that symmetry leaves distinct, and misses further points near the edges by about 2 meV. The crystal's lattice planes lie up to 11.0 Å apart, so each k-point near a band edge was put on a line of 12 across the zone, at right angles to those planes. As a check, the sums were repeated with lines of half as many, and with a Fourier series that is smoother from one line to the next, each time with other random shifts. That changes the given tables of Seebeck coefficients and conductivities by 1% or less, with a coefficient's size taken as at least 86 μV/K and at most 500.", "The highest power factor is sought among the dopings of 10¹⁷ to 10²¹ per cm³ that give the coefficient the carriers' own sign, and leave the Fermi level within 0.5 eV of the gap. At 300 K its coefficient is under 100 μV/K in size, so the carriers' own conduction of heat would leave a poor thermoelectric."]}, "run_times": {"this_property": ["r²SCAN+SOC single point with band energies, 3 runs (24 atoms, 24 k-points): from 21 s (bands at 24 k-points) to 43 s (bands at 56 k-points) on 16 vCPUs (AMD EPYC), summing to 93 s.", "r²SCAN+SOC single point with band energies (24 atoms, 24 k-points, bands at 128 k-points): 78 s on 16 vCPUs (Intel Xeon).", "BoltzTraP2, band interpolation and Boltzmann transport, 3 runs (24 atoms, 29 bands): from 29 s (147 irreducible k-points) to 32 s (205 irreducible k-points) on 4 vCPUs (AMD EPYC), summing to 91 s.", "BoltzTraP2, band interpolation and search for valleys (24 atoms, 29 bands, 83 irreducible k-points): 3 s on 4 vCPUs (Intel Xeon).", "Together these used 52 vCPU-minutes."]}}